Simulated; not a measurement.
{"formula": "RbGe2Br5", "space_group": "Cmcm", "property": "effective masses", "method": {"name": "r²SCAN+rVV10 without spin–orbit coupling or phonons, as the bare bands' conductivity masses, averaged over each edge's carriers at 300 K", "program": "The DFT code and BoltzTraP2 26.3.1", "known_error": "In our tests against HSE06 with spin–orbit coupling, r²SCAN's mean masses were 8% off for the electrons of 12 semiconductors and 13% off for the holes of nine, which were mostly too light."}, "notes": ["A carrier's mass is the harmonic mean over directions.", "The distance to the next band is the least at one k-point, among the states within 0.1 eV of the edge.", "Coordinates of k are in the reciprocal axes of the conventional cell.", "The remaining notes are on the crystal's structure and ground state.", "The gap of a halide in r²SCAN+rVV10 is typically 25 to 35% too narrow, by our tests."], "values": {"electron_mass_mₑ": 0.23, "electron_masses_by_direction_mₑ": {"along a": 0.081, "along c": 2.1, "along b": 4.8}, "electron_density_of_states_mass_mₑ": 1.3, "effective_density_of_conduction_states_at_300_K_per_cm3": 3.5e+19, "conduction_bottom_at": "near k = (0.52, 0.02, 0)", "distance_to_the_next_conduction_band_eV": 0.03, "hole_mass_mₑ": 0.54, "hole_masses_by_direction_mₑ": {"along a": 0.21, "along c": 1.3, "along b": 6.3}, "hole_density_of_states_mass_mₑ": 1.6, "effective_density_of_valence_states_at_300_K_per_cm3": 5e+19, "valence_top_at": "zone-boundary point k = (0.5, 0.5, 0)", "distance_to_the_next_valence_band_eV": 0.01}, "structure": {"cell": {"a": 5.558, "b": 12.369, "c": 14.545}, "sites": [["Rb", "4c", 0, 0.008, 0.25], ["Ge", "8f", 0, 0.3588, 0.0652], ["Br", "4c", 0, 0.2967, 0.25], ["Br", "8f", 0, 0.1467, 0.5531], ["Br", "8f", 0, 0.441, 0.6164]], "relaxed_in": "r²SCAN+rVV10", "starting_structure": "a calculated one from the Alexandria database"}, "ground_state": {"method": "r²SCAN+rVV10", "program": "dft", "energy_above_hull_meV_per_atom": 29, "magnetic_order": "none"}, "notes_on_the_results": {"notes": ["The remaining notes are on the crystal's structure and ground state.", "The crystal lies 29 meV per atom above another structure of this formula, one built by analogy in space group Ima2."]}, "run_times": {"this_property": ["r²SCAN+rVV10 single point with band energies, 6 runs (16 atoms, 16 k-points): from 11 s (bands at 98 k-points) to 66 s (bands at 320 k-points) on 16 vCPUs, summing to 3.2 min.", "r²SCAN+rVV10 single point with band energies (16 atoms, 16 k-points, bands at 1 k-point): 17 s on 4 vCPUs (Intel Xeon).", "BoltzTraP2, band interpolation and Boltzmann transport (16 atoms, 6 bands, 555 irreducible k-points): 10 s on 4 vCPUs (Intel Xeon).", "Together these used 54 vCPU-minutes."]}}